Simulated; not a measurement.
{"formula": "Ag2HgSeI2", "space_group": "Cmc2_1", "property": "Bader charges", "method": {"name": "r²SCAN+rVV10, with Bader's analysis of the density", "program": "our DFT code", "known_error": "In our tests on over 100 crystals, our DFT code's and VASP's mean charges of an element differed by 0.01 e in the median, and by about 0.3 e at most, in perchlorates, where our DFT code's match a calculation with all the electrons."}, "notes": ["A Bader charge is not an oxidation state: in a salt it's usually smaller, and in an alloy it also counts how the atoms share the space.", "Our own script averages the atoms' charges, and gives any maximum of the density on a bond between two like atoms of a non-metal or metalloid to those atoms.", "The values leave out spin–orbit coupling.", "The remaining notes are on the crystal's structure and ground state.", "r²SCAN+rVV10 puts Cu's and Ag's filled d levels too high, so such a compound's gap is typically 1 to 2 eV too narrow, and can close.", "With spin–orbit coupling a gap in r²SCAN+rVV10 is usually too narrow, so it needn't be nearer the real one than the gap without."], "values": {"mean_charges_e": {"Ag": 0.34, "Hg": 0.42, "Se": -0.33, "I": -0.38}, "mean_basin_volumes_Å3": {"Ag": 24.5, "Hg": 26.7, "Se": 29.4, "I": 42.8}}, "structure": {"cell": {"a": 14.161, "b": 7.451, "c": 7.236}, "sites": [["Ag", "8b", 0.1686, 0.1514, 0], ["Hg", "4a", 0, 0.4807, 0.379], ["Se", "4a", 0, 0.2707, 0.1106], ["I", "8b", 0.1561, 0.2146, 0.6087]], "relaxed_in": "r²SCAN+rVV10", "starting_structure": "a calculated one, made by putting other elements into a structure from the Materials Project or the Crystallography Open Database and relaxing it with the learned potential PET-OMat"}, "ground_state": {"method": "r²SCAN+rVV10", "program": "our DFT code", "energy_above_hull_meV_per_atom": 7, "magnetic_order": "none"}, "run_times": {"this_property": ["Our DFT code, r²SCAN+rVV10 single point with Bader charges (12 atoms, 96 k-points): 1.7 min on 4 vCPUs (Intel Xeon)."]}}